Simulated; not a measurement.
{"formula": "Ba2Pd4GaGe3", "space_group": "P-4m2", "property": "electric field gradients and quadrupole couplings", "method": {"name": "r²SCAN", "program": "our DFT code", "known_error": "In our tests on 74 crystals, 83 quadrupole couplings of various elements lay typically 10% from the measured ones, and within 25% four times in five, though small ones can be far off."}, "notes": ["The gradients are for atoms at rest. Vzz is the tensor's principal value of largest size. A coupling is the size of eQVzz/h, for the isotope's tabulated quadrupole moment Q (Stone, IAEA, INDC(NDS)-0833, 2021). A site's number counts its element's sites in the structure's order."], "caution": "Some of these results are doubtful; see the notes after them.", "structure": {"cell": {"a": 4.502, "c": 10.408}, "sites": [["Ba", "2g", 0, 0.5, 0.2521], ["Pd", "1a", 0, 0, 0], ["Pd", "1b", 0.5, 0.5, 0], ["Pd", "2g", 0, 0.5, 0.6248], ["Ga", "1c", 0.5, 0.5, 0.5], ["Ge", "1d", 0, 0, 0.5], ["Ge", "2g", 0, 0.5, 0.8837]], "relaxed_in": "r²SCAN", "starting_structure": "a calculated one from the Alexandria database"}, "values": {"sites": {"Ba": {"Vzz_1e21_V_per_m2": 2.25, "asymmetry": 0.45, "isotope": "137Ba", "quadrupole_coupling_size_MHz": 12.8, "highest_NQR_line_MHz": 6.62}, "Pd1": {"Vzz_1e21_V_per_m2": 6.02, "asymmetry": 0.0, "isotope": "105Pd", "quadrupole_coupling_size_MHz": 96.1, "highest_NQR_line_MHz": 28.8}, "Pd2": {"Vzz_1e21_V_per_m2": 6.06, "asymmetry": 0.0, "isotope": "105Pd", "quadrupole_coupling_size_MHz": 96.8, "highest_NQR_line_MHz": 29.0}, "Pd3": {"Vzz_1e21_V_per_m2": 6.52, "asymmetry": 0.08, "isotope": "105Pd", "quadrupole_coupling_size_MHz": 104, "highest_NQR_line_MHz": 31.2}, "Ga": {"Vzz_1e21_V_per_m2": -0.76, "asymmetry": 0.0, "Vzz_axis": "along c", "isotope": "69Ga", "quadrupole_coupling_size_MHz": 3.15, "highest_NQR_line_MHz": 1.57}, "Ge1": {"Vzz_1e21_V_per_m2": -8.27, "asymmetry": 0.0, "isotope": "73Ge", "quadrupole_coupling_size_MHz": 39.2, "highest_NQR_line_MHz": 6.53}, "Ge2": {"Vzz_1e21_V_per_m2": 0.3, "asymmetry": 0.54, "isotope": "73Ge", "quadrupole_coupling_size_MHz": 1.44, "highest_NQR_line_MHz": 0.234}}}, "ground_state": {"method": "r²SCAN", "program": "our DFT code", "energy_above_hull_meV_per_atom": 53, "magnetic_order": "none"}, "notes_on_the_results": {"notes": ["At Ga, a coarser mesh of k-points changes the gradient by 5%.", "By Löwdin's projections, Ga's p orbital along the axis of Vzz holds 0.66 electrons, and the two across it 0.64 each on average. These counts move charge from anions to cations, so they compare only between sites with like neighbours, and to about 0.03 electron. In our tests an imbalance of under 0.2 electron followed the gradient poorly.", "The gradient at Pd1, Pd2 and Pd3 is what is left of large parts that cancel. In our repeats of gradients over 0.3 × 10²¹ V/m² that passed our other checks, our DFT code's and VASP's sizes differed by over a quarter at 3 of 36 sites of Pd and 12 of 55 of Pt.", "At Ba, Pd1, Pd2, Pd3, Ge1 and Ge2, a coarser mesh of k-points may change the gradient by up to a quarter, or by 0.04 × 10²¹ V/m² where it is small."]}, "run_times": {"this_property": ["Our DFT code, r²SCAN single point with electric field gradients (10 atoms, 1,960 k-points): 39 s on 16 vCPUs (AMD EPYC).", "Our DFT code, r²SCAN single point with electric field gradients (10 atoms, 864 k-points): 58 s on 4 vCPUs (AMD EPYC).", "Our DFT code, r²SCAN single point (10 atoms, 432 k-points): 54 s on 4 vCPUs (AMD EPYC).", "Together these used 18 vCPU-minutes."]}}